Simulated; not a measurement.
{"what": "The passage of one Mo atom through monolayer h-BN with a single B vacancy.", "series": ["Metals through monolayer h-BN with a single B vacancy (the metal changes)", "Mo through monolayer h-BN with a single B vacancy, under biaxial tension (the strain changes)", "Mo through openings in monolayer h-BN (the opening changes)"], "method": "Plane-wave PAW DFT in our DFT code, with a smooth cutoff about 510 eV, Gaussian smearing of 0.01 eV, a dipole correction and a search for lower electronic states at each minimum and top. Structures, and every value that names no other method, are from r²SCAN+rVV10 on Γ alone, at its own lattice constant. The values of HSE06+rVV10, rev-vdW-DF2, RPBE are single points at those structures, and not their own minima or saddles. HSE06's rVV10 has our DFT code's own fitted damping. RPBE has no dispersion. The periodic cell is neutral, with one guest, and the sheet free-standing, with no substrate, metal film or field. Energies are static, with no zero-point or thermal terms, and with collinear spin and no spin–orbit coupling.", "search": "The learned potential PET-MAD-S 1.6 proposed the structures: it dropped the atom on up to ten spots of each face (or of one, where they're alike) and put it at 16 random places in the sheet, all within 2.3 Å of the defect's middle, and relaxed 13 ways through, of which 1 had its minima relaxed in DFT. The minima and tops given here were then relaxed in r²SCAN+rVV10, with every atom free and the cell fixed, the tops by a climbing elastic band. The atom was also dropped into the widest channel in r²SCAN+rVV10 itself. The path is the lowest over all those hops, which may be joined through copies by symmetry. Hops that looked far lower than the highest weren't climbed. No path was tried on which the atom stays behind in place of one of the sheet's, so a lower route may exist.", "lab_check": "The barriers are unchecked, as we found no measured one for a metal's passage through a known opening. Against related measurements, mostly on supported sheets or bulk crystals, r²SCAN+rVV10 missed two of our marks. Taking a top under the free atom's energy plus 0.3 eV as passable, it gave 4 of 5 reported outcomes (3 of them inferred with DFT's help), but not the only one that was blocked, Au at bilayer silica. For K on graphene it gave a binding 46% (0.46 eV) stronger, and a height just over 7% lower, than those on graphite, against marks of 25% and 7%. It met our marks on 6 bond lengths in graphene's holes (1.2% off on average; 4 are EXAFS fits of N-doped carbon powders) and on adatoms' sites and magnetism (5 of 6 right, but not Co's site).", "known_errors": "The search can miss a lower path or minimum. A second one, with other random starts and twice the effort, moved 5 of 58 random cases' barriers by over 0.1 eV: one down by 0.4 eV (53%), and four up by 8 to 14%. Another learned potential led DFT to a barrier over 0.1 eV lower in 2 of 27 (by 4 to 5%), and to such a deeper minimum in 1 of 28 (by 7% of its binding). Cells about twice as large moved 10 barriers by 0.05 eV on average (1.5% of their mean, but 45% of the smallest), and their binding energies by up to 7%, though the cases that depend most on the k-mesh weren't among them. In 4 cases VASP, on the same structures, differed by up to 0.02 eV in the barrier (at most 8%) and up to 0.13 eV in the binding energy (29% of that one).", "definitions": "A minimum counts if the guest has pulled none of the sheet's atoms from its place and lies within 3.1 Å of the defect's axis, or else only where no other was found. A landing is the lowest such one that an atom dropped from that side relaxed into, which can lie within the sheet, or at which the proposed paths stopped at over 0.5 Å from the middle on that side, if the way from there has the same top. A barrier is the path's top over that landing, so it leaves out the energy to get away again afterwards. The binding energy is the free atom's and the empty sheet's, less that of the deepest minimum that counts, which needn't lie on the path. A height is over the sheet's middle plane, as that lies about the atom. The solid metal is bcc Mo.", "empty_sheet": {"cell": "N36B35", "unstrained_lattice_constant_A": 2.499, "faces_are_alike": true, "widest_straight_channel_radius_to_the_nuclei_A": 1.56, "buckling_A": 0.51, "cell_moment_muB": {"r²SCAN+rVV10": 1.0, "HSE06+rVV10": 1.0, "rev-vdW-DF2": 1.0, "RPBE": 1.0}, "highest_filled_and_lowest_empty_level_from_the_upper_vacuum_eV": {"r²SCAN+rVV10": [-6.07, -4.8], "HSE06+rVV10": [-6.62, -4.47]}, "about": "This is the lowest form that was found from starts near the plain cut. One whose atoms have hopped to other sites could be lower.", "largest_move_as_the_opening_relaxed_A": 0.3}, "free_atom_moment_muB": {"r²SCAN+rVV10": 6.0, "HSE06+rVV10": 6.0, "rev-vdW-DF2": 6.0, "RPBE": 6.0}, "outcome": "In r²SCAN+rVV10 the opening holds the atom 9.0 eV more tightly than the perfect sheet does, so getting away costs more than passing.", "energies": {"barrier_from_above_eV": {"r²SCAN+rVV10": 2.22, "HSE06+rVV10": 2.19, "rev-vdW-DF2": 2.09, "RPBE": 2.12}, "binding_energy_eV": {"r²SCAN+rVV10": 9.26, "HSE06+rVV10": 9.55, "rev-vdW-DF2": 9.77, "RPBE": 8.86}, "top_over_the_free_atom_eV": {"r²SCAN+rVV10": -7.03, "HSE06+rVV10": -7.36, "rev-vdW-DF2": -7.68, "RPBE": -6.74}, "deepest_minimum_over_the_solid_metal_eV": {"r²SCAN+rVV10": -3.27}, "top_over_the_solid_metal_eV": {"r²SCAN+rVV10": -1.04}, "deepest_minimum_over_an_adatom_on_the_perfect_sheet_eV": {"r²SCAN+rVV10": -9.01, "HSE06+rVV10": -9.32, "rev-vdW-DF2": -9.51, "RPBE": -8.99}, "top_over_an_adatom_on_the_perfect_sheet_eV": {"r²SCAN+rVV10": -6.78, "HSE06+rVV10": -7.13, "rev-vdW-DF2": -7.42, "RPBE": -6.87}}, "agreement": {"barrier_from_above": "The 4 functionals span 0.13 eV (6% of r²SCAN+rVV10's value), and agree on the sign.", "binding_energy": "The 4 functionals span 0.91 eV (10% of r²SCAN+rVV10's value), and agree on the sign.", "top_over_the_free_atom": "The 4 functionals span 0.94 eV (13% of r²SCAN+rVV10's value), and agree on the sign."}, "rates": {"about": "log₁₀ of the passages a second of an atom at the upper landing, by Arrhenius's law with an assumed, and not calculated, attempt frequency of 10¹³ per second. It leaves out getting away on the far side, and the atom's leaving by easier ways.", "at_100_C": {"r²SCAN+rVV10": -17.0, "HSE06+rVV10": -16.6, "rev-vdW-DF2": -15.2, "RPBE": -15.6, "spread_in_decades": 1.8}, "at_400_C": {"r²SCAN+rVV10": -3.6, "HSE06+rVV10": -3.4, "rev-vdW-DF2": -2.6, "RPBE": -2.9, "spread_in_decades": 1.0}}, "landing_from_above": {"height_A": 1.34, "nearest_neighbours_A": {"N": [1.94, 1.94, 1.94]}, "guest_hirshfeld_moment_muB": 2.57, "guest_bader_charge_e": 1.44, "largest_move_of_a_sheet_atom_A": 1.01, "cell_moment_muB": {"r²SCAN+rVV10": 3.0, "HSE06+rVV10": 3.0, "rev-vdW-DF2": 3.0, "RPBE": 3.0}, "highest_filled_and_lowest_empty_level_from_the_upper_vacuum_eV": {"r²SCAN+rVV10": [-4.37, -1.96], "HSE06+rVV10": [-4.88, -1.81]}}, "top_of_the_path": {"height_A": 0.24, "nearest_neighbours_A": {"N": [1.89, 1.89, 1.89]}, "guest_hirshfeld_moment_muB": 2.38, "guest_bader_charge_e": 1.48, "largest_move_of_a_sheet_atom_A": 1.35, "cell_moment_muB": {"r²SCAN+rVV10": 3.0, "HSE06+rVV10": 3.0, "rev-vdW-DF2": 3.0, "RPBE": 3.0}, "highest_filled_and_lowest_empty_level_from_the_upper_vacuum_eV": {"r²SCAN+rVV10": [-3.9, -2.41], "HSE06+rVV10": [-4.64, -2.26]}, "energy_of_bending_the_sheet_alone_eV": 1.46}, "path": {"about": "From above to below, in r²SCAN+rVV10. Energies count from the landing from above, and the images' include the smearing's entropy.", "steps": [{"minimum_eV": 0.0, "height_A": 1.34, "nearest_neighbours_A": {"N": [1.94, 1.94, 1.94]}}, {"hop": "climbed", "top_eV": 2.22, "images_height_A": [1.34, 0.24, -0.69, -1.01, -1.19, -1.3, -1.34], "images_eV": [0.0, 2.22, 1.28, 0.84, 0.47, 0.15, 0.0], "images_cell_moment_muB": [3.0, 3.0, 3.0, 3.0, 3.0, 3.0, 3.0]}, {"minimum_eV": 0.0, "height_A": -1.34, "nearest_neighbours_A": {"N": [1.94, 1.94, 1.94]}}], "crosses_this_far_from_the_axis_A": 0.0}, "structures": {"about": "Cartesian positions in Å, from r²SCAN+rVV10, of the guest and of 24 of the sheet's atoms about its way.", "cell": [[14.996, 0.0, 0.0], [-7.498, 12.987, 0.0], [0.0, 0.0, 14.0]], "empty": ["N 1.34 -0.78 0.00", "B -1.26 2.16 0.10", "N 0.02 1.59 0.26", "N -1.25 3.62 0.09", "B 1.22 -2.18 0.00", "N 2.50 -2.89 0.01", "B 2.50 0.03 0.00", "N 3.75 -0.72 -0.01", "B 1.28 2.18 0.10", "N 2.52 1.46 0.01", "B 0.00 4.34 0.08", "N 1.26 3.63 0.08", "B 3.74 -2.16 0.00", "B 3.76 2.18 0.00", "N -3.76 -0.73 -0.09", "B -3.75 -2.17 -0.08", "N -2.51 -2.91 -0.08", "B -2.50 0.01 -0.10", "N -1.37 -0.81 -0.26", "B -3.75 2.16 0.00", "N -2.50 1.44 0.00", "B 0.00 -4.35 0.00", "B -1.25 -2.20 -0.10", "N -0.01 -2.91 -0.02"], "landing_from_above": ["Mo 0.00 0.00 1.78", "N 1.43 -0.82 0.75", "B -1.26 2.22 0.38", "N 0.00 1.65 0.75", "N -1.26 3.63 0.05", "B 1.29 -2.20 0.38", "N 2.51 -2.90 0.05", "B 2.55 -0.02 0.38", "N 3.77 -0.72 0.05", "B 1.26 2.22 0.38", "N 2.50 1.45 0.34", "B 0.00 4.34 -0.03", "N 1.26 3.63 0.05", "B 3.76 -2.17 -0.03", "B 3.75 2.16 0.10", "N -3.77 -0.72 0.05", "B -3.76 -2.17 -0.02", "N -2.51 -2.90 0.05", "B -2.55 -0.02 0.38", "N -1.43 -0.82 0.75", "B -3.75 2.16 0.10", "N -2.50 1.45 0.34", "B 0.00 -4.32 0.10", "B -1.29 -2.20 0.38", "N 0.00 -2.89 0.34"], "top_of_the_path": ["Mo 0.00 0.00 0.84", "N 1.62 -0.94 1.06", "B -1.28 2.31 0.58", "N 0.00 1.87 1.06", "N -1.27 3.67 0.11", "B 1.36 -2.26 0.58", "N 2.54 -2.94 0.11", "B 2.64 -0.05 0.58", "N 3.81 -0.73 0.11", "B 1.28 2.31 0.58", "N 2.50 1.44 0.50", "B 0.00 4.36 -0.01", "N 1.27 3.67 0.11", "B 3.78 -2.18 -0.01", "B 3.74 2.16 0.14", "N -3.81 -0.73 0.11", "B -3.78 -2.18 -0.01", "N -2.54 -2.94 0.11", "B -2.64 -0.05 0.58", "N -1.62 -0.94 1.06", "B -3.74 2.16 0.14", "N -2.50 1.44 0.50", "B 0.00 -4.32 0.14", "B -1.36 -2.26 0.58", "N 0.00 -2.89 0.50"]}, "run_times": ["relaxation with r²SCAN+rVV10 in our DFT code (2 atoms): 4 s on 8 vCPUs (AMD EPYC).", "starting structures, relaxed by the learned potential PET-MAD-S 1.6 (71 atoms): 75 s on 4 vCPUs (AMD EPYC).", "r²SCAN+rVV10 relaxations in our DFT code, with searches for lower electronic states, 17 runs (71 to 72 atoms): 71 to 225 s each on 16 vCPUs (AMD EPYC).", "a search for resting places and paths, by the learned potential PET-MAD-S 1.6 (72 atoms): 651 s on 8 vCPUs (AMD EPYC).", "r²SCAN+rVV10 climbing elastic band in our DFT code, with a search for lower electronic states at its top (72 atoms): 383 s on 16 vCPUs (AMD EPYC).", "single points in our DFT code, with searches for lower electronic states, by r²SCAN+rVV10, rev-vdW-DF2, RPBE, 4 runs (1 to 72 atoms): 44 to 190 s each on 16 vCPUs (AMD EPYC).", "HSE06+rVV10 single point in our DFT code, started from r²SCAN+rVV10's, with searches for lower electronic states, 4 runs (1 to 72 atoms): 12 to 27 s each on one H200.", "single points in our DFT code, with searches for lower electronic states, by r²SCAN+rVV10 (71 atoms): 53 s on 16 vCPUs (AMD EPYC).", "r²SCAN+rVV10 relaxation of the solid metal in our DFT code (1 atoms): 9 s on 8 vCPUs (AMD EPYC)."]}